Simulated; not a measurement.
{"formula": "Sr2NiCoO6", "space_group": "I4/mmm", "property": "relaxed structure and formation energy", "method": {"name": "r²SCAN+U (U = 2.4 eV on Ni and 2.3 eV on Co)", "program": "dft", "known_error": "On oxides and halides with a U in our tests, it missed measured formation enthalpies by 0.03 eV per atom and volumes by 1% on average. Its competing phases and elements may have used any of our builds. Put on one zero, their energies agreed within 0.13 meV per atom in nine of ten, but about one magnetic run in fifty ended in another state."}, "notes": ["A learned potential took the relaxation's first steps, and DFT finished it. No distortion of lower symmetry was looked for, except any that an order of spins or orbitals brings, so the crystal may be unstable against one.", "The hull is built from a list of measured and predicted phases of these elements, in the same method. Most of those were relaxed by a learned potential and then loosely by DFT, which in a few left the potential's cell as it was.", "The energies of the metals with a U, and of O₂, F₂ and Cl₂, each have a shift that is fitted to measured formation enthalpies.", "The states at the Fermi level are averaged over about 0.1 eV.", "A label such as O1 counts that element's sites, in the structure's order.", "The formation energy is relative to fcc Sr (ferromagnetic in r²SCAN, unlike the real metal; the moments lower that metal by about 8 meV per Sr atom), Ni's fitted energy, Co's fitted energy and O₂'s fitted energy.", "Our list of phases has no other structure of this formula, so none was compared.", "r²SCAN+U can choose the wrong magnetic order, or give one to a crystal that really has none."], "caution": "Some of these results are doubtful; see the notes after them.", "values": {"formation_energy_eV_per_atom": -1.802, "energy_above_hull_meV_per_atom": 107, "band_gap_eV": 0.0, "states_at_fermi_level_per_eV_per_atom": 0.37, "unenhanced_sommerfeld_coefficient_mJ_per_K2_per_mol_of_atoms": 0.87, "density_g_per_cm3": 5.76, "volume_Å3_per_atom": 11.2, "magnetic_order": "ferromagnetic", "kind_of_order_is_decided_in_this_method": true, "net_moment_μB_per_formula_unit": 3.13, "dimensions_of_bonding": 3, "is_polar": false, "nearest_neighbours_Å": {"Co–O": 1.81, "Ni–O": 1.92, "Sr–O": 2.69}, "neighbours": {"Sr": "12 O (8 at 2.69 and 4 at 2.73 Å) [SrO₁₂ cuboctahedron]", "Ni": "6 O (4 at 1.92 and 2 at 1.94 Å) [NiO₆ octahedron]", "Co": "6 O (2 at 1.81 and 4 at 1.95 Å) [CoO₆ octahedron]", "O1": "1 Co at 1.81 Å, 1 Ni at 1.94 Å (Co–O–Ni 180°) and 4 Sr at 2.73 Å", "O2": "1 Ni at 1.92 Å, 1 Co at 1.95 Å (Ni–O–Co 180°) and 4 Sr at 2.69 Å"}, "shortest_distances_of_other_pairs_Å": {"Sr–Ni": 3.31, "Sr–Co": 3.31, "Sr–Sr": 3.75, "Ni–Co": 3.75}, "lowest_mixture_of_other_formulas": [{"formula": "SrNiO3", "space_group": "Pnma", "share_of_atoms": 0.389, "formation_energy_eV_per_atom": -1.87, "structure_is_from": "our own calculations"}, {"formula": "Sr6Co5O15", "space_group": "R3", "share_of_atoms": 0.289, "formation_energy_eV_per_atom": -2.112, "structure_is_from": "the Materials Project"}, {"formula": "SrNiCo2O6", "space_group": "C2/m", "share_of_atoms": 0.222, "formation_energy_eV_per_atom": -1.582, "structure_is_from": "our own calculations"}, {"formula": "SrO2", "space_group": "C2/c", "share_of_atoms": 0.1, "formation_energy_eV_per_atom": -2.196, "structure_is_from": "OQMD"}], "energy_above_that_mixture_meV_per_atom": 107}, "structure": {"cell": {"a": 5.468, "c": 7.495}, "sites": [["Sr", "4d", 0, 0.5, 0.25], ["Ni", "2a", 0, 0, 0], ["Co", "2b", 0, 0, 0.5], ["O", "4e", 0, 0, 0.2591], ["O", "8h", 0.2478, 0.2478, 0]], "relaxed_in": "r²SCAN+U (U = 2.4 eV on Ni and 2.3 eV on Co)", "before_relaxation": {"source": "a calculated one from the Alexandria database", "space_group": "I4/mmm", "cell": {"a": 5.525, "c": 7.664}, "sites": [["Sr", "4d", 0, 0.5, 0.25], ["Ni", "2a", 0, 0, 0], ["Co", "2b", 0, 0, 0.5], ["O", "4e", 0, 0, 0.263], ["O", "8h", 0.2529, 0.2529, 0]]}}, "notes_on_the_results": {"notes": ["Through its 12 O, Sr shares faces with 6 Sr, 4 Ni and 4 Co, and corners with 12 Sr. Through its 6 O, Ni shares faces with 8 Sr, and corners with 6 Co. Through its 6 O, Co shares faces with 8 Sr, and corners with 6 Ni.", "The SrO₂ in the mixture lies 9 meV per atom below a measured form, which is in space group I4/mmm (COD 1010114).", "Occupations of the d shells' natural orbitals, out of 1 for each spin, with U = 2.3 eV on Co and 2.4 eV on Ni: Ni, majority 1.00 × 3, 0.83, 0.80 and minority 1.00, 0.99 × 2, 0.27, 0.24; Co, majority 1.00 × 3, 0.87, 0.83 and minority 1.00, 0.40, 0.30 × 2, 0.25.", "The electrons with a U may settle in several states, and this is the lowest that a search found in this cell.", "The crystal comes out as a metal with its U, which suits insulators: a U favours moments, and an order of charges or orbitals that would open a gap can be missed."]}, "run_times": {"relaxation_and_ground_state": ["The learned potential PET-OMat, first guess at the structure, which DFT may not use (10 atoms): 11 s on 4 vCPUs (AMD EPYC).", "r²SCAN+U single point, 28 runs: from 5 s (10 atoms, 75 k-points, spin-polarised, light settings) to 51 s (10 atoms, 9×9×9 k-mesh, spin-polarised) on 4 vCPUs, summing to 9.1 min.", "r²SCAN+U single point, 5 runs (spin-polarised): from 9 s (20 atoms, 108 k-points, light settings) to 52 s (40 atoms, 196 k-points) on 16 vCPUs, summing to 1.8 min.", "r²SCAN+U search for the lowest filling of the orbitals, 3 runs (10 atoms, 3×3×3 k-mesh, spin-polarised, light settings): 10 to 62 s each on 4 vCPUs (Intel Xeon), summing to 97 s.", "r²SCAN+U relaxation, 4 runs (spin-polarised): from 14 s (10 atoms, 7×7×7 k-mesh, 8 steps) to 47 s (40 atoms, 100 k-points, 8 steps) on 16 vCPUs, summing to 1.8 min.", "r²SCAN+U single point, 3 runs (spin-polarised, light settings): from 43 s (10 atoms, 192 k-points) to 4.4 min (20 atoms, 108 k-points) on 4 vCPUs (Intel Xeon), summing to 7.9 min.", "r²SCAN+U single point (20 atoms, 108 k-points, spin-polarised, light settings): 97 s on 16 vCPUs (AMD EPYC).", "r²SCAN+U single point with band energies (10 atoms, 9×9×9 k-mesh, bands at 163 k-points, spin-polarised): 15 s on 16 vCPUs (AMD EPYC).", "r²SCAN+U single point with band energies (10 atoms, 9×9×9 k-mesh, bands at 10 k-points, spin-polarised): 37 s on 4 vCPUs (Intel Xeon).", "Together these used 2.7 vCPU-hours."]}}